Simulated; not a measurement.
{"material": "amorphous SiO₂/largely crystalline HfO₂ with an oxide layer of 50% Be and 50% Sn", "family": "dipole layers between amorphous silica and largely crystalline hafnia", "design": {"dopant": "Sn", "codopant": "Be", "share": 50}, "added_cations_1e14_per_cm2": {"Be": 3.63, "Sn": 3.63}, "method": "Learned potentials made this structure. NEP89 quenched the two films, and PET-MAD relaxed them, and then, with every mass set to 25 u, melted the middle of the stack at 5000 K, held it at 3200 K for 4.5 ps, cooled it to 1400 K in 9 ps and then to 100 K, and relaxed it. r²SCAN at 500 eV (PAW, Γ point, dipole correction) then relaxed it for up to 12 steps, towards 0.12 eV/Å. Atoms tagged 0 stayed where the potentials put them, and those tagged 2 moved as one body. The undoped stacks' and crystalline oxides' values were calculated beforehand in the DFT code, with the same PAW files. A threshold shift is the vacuum step of a blank, which is the same stack with a layer of HfO₂, less this stack's.", "check_against_measurements": "This method missed its check: for six elements, differences between mean shifts were 0.32 V off, where 0.25 was allowed and predicting no change gives 0.44. That supports a large change's direction, and not its size. The other quantities are unchecked. No measured shift was compared for Be. No measured shift was compared for Sn.", "limits": "There is no silicon channel, gate metal or fixed charge, and the layer was put at the interface by hand. The potentials have no explicit long-range electrostatics. PET-MAD's energies favour large dipoles more than r²SCAN's do, so it probably exaggerates differences between layers. The slab's free faces can set its gap. The melt's height is fixed by an assumed volume for each oxide, which the added thickness mostly repeats.", "note": "This is one small glass. Its step scatters from glass to glass by 0.6 to 1.2 V, depending on the layer, so only the mean of many is a prediction. A state's shares are as the DFT code divides it among the atoms, and another division would give other shares.", "zero_of_the_shifts": "The blank only adds HfO₂ to HfO₂, which should shift nothing, yet its vacuum step lies 0.26 ± 0.05 V from that of the stack with no layer, for an unknown cause. So the zero of these shifts is unsure by about that much, and those from the blank were mostly more negative than the measured ones.", "threshold_shift_of_all_cells_V": {"mean": -0.002, "standard_error": 0.074, "cells": 120, "mean_from_the_stack_with_no_layer": 0.257}, "r2SCAN": {"vacuum_step_hafnia_less_silica_eV": -1.31, "slab_gap_eV": 2.586, "highest_filled_state_shares": {"Si": 0.0, "O": 0.94, "Hf": 0.06, "Be": 0.0, "Sn": 0.0}, "lowest_empty_state_shares": {"Si": 0.02, "O": 0.54, "Hf": 0.11, "Be": 0.02, "Sn": 0.31}, "threshold_shift_V": -0.772, "largest_force_left_eV_per_angstrom": 0.04, "dopants": {"Be": {"effective_coordination_number": 3.33, "oxygen_bond_angstrom": 1.577, "share_of_its_oxygens_on_Si": 0.67, "share_of_its_oxygens_on_Hf": 0.42}, "Sn": {"effective_coordination_number": 4.41, "oxygen_bond_angstrom": 2.066, "share_of_its_oxygens_on_Si": 0.31, "share_of_its_oxygens_on_Hf": 0.69}}, "Si_O_Si_bridges": 41, "oxygens_on_one_Si": 14, "O_O_bonds": 1}, "structure_from_the_learned_potentials": {"cell_angstrom": [10.5, 10.5, 28.0], "elements": "Si Si Si O O Si O Si O O O O O Si O Si O Si O O O Si O O Si O O O O O Si Si Si O Si Si O Si O O O O Si O Si O O O O O Si Si O O O Si Si O O O Si O O Si O O O O O O O O Hf O O O Hf O O O O O O O O O O O Hf Hf O O O O Hf O Hf Hf Hf Hf Hf O O O O Hf O Hf O Hf Hf O O O O Hf O O Hf O Hf Hf Hf O O Hf Hf O Hf Hf O O O O Hf O O O O O O O O O O Be Sn O Be O Be O O O Be O Sn O O Sn O O O Sn", "tags": "10000010011110101010001000001111110011000001101000111111111011110110100012221221221222211111122111212121121212221121112221122111221221211122122111111111111111111111", "positions_angstrom": [[3.923, 5.949, 11.914], [4.351, 6.326, 8.69], [2.448, 8.462, 7.841], [2.838, 4.144, 6.001], [7.627, 9.33, 5.143], [5.653, 1.527, 7.591], [5.328, 1.134, 11.467], [7.677, 0.293, 5.838], [6.146, 0.677, 6.271], [1.473, 3.041, 13.038], [6.624, 7.674, 11.806], [4.13, 6.151, 10.304], [4.942, 9.157, 10.405], [7.079, 5.138, 5.944], [5.135, 0.748, 8.862], [1.261, 4.443, 6.251], [1.243, 3.755, 10.362], [0.442, 7.311, 6.192], [3.015, 0.45, 10.509], [1.574, 8.473, 6.458], [0.241, 3.421, 5.45], [9.214, 2.897, 5.766], [7.586, 5.218, 11.577], [8.537, 1.519, 5.107], [8.112, 7.9, 5.774], [5.745, 7.101, 8.532], [7.882, 7.853, 7.394], [10.353, 6.924, 7.643], [9.268, 4.131, 9.694], [9.699, 0.168, 11.964], [0.045, 7.604, 9.149], [9.056, 10.238, 10.521], [7.962, 6.759, 11.423], [0.309, 6.194, 9.941], [7.291, 6.694, 8.384], [4.309, 4.074, 6.68], [3.634, 0.863, 13.195], [6.198, 9.223, 11.427], [3.362, 9.729, 8.189], [4.557, 2.524, 6.992], [8.149, 4.062, 5.382], [8.451, 0.153, 7.256], [8.473, 1.536, 8.124], [9.72, 8.855, 9.893], [4.101, 10.246, 9.523], [7.405, 5.312, 7.535], [1.473, 8.371, 9.115], [3.285, 7.091, 7.756], [7.002, 2.208, 8.194], [9.685, 7.836, 5.339], [3.698, 1.369, 11.668], [8.492, 3.898, 11.158], [8.103, 6.867, 9.765], [9.563, 3.752, 12.299], [7.435, 2.719, 11.061], [10.07, 0.376, 13.554], [9.034, 9.396, 15.951], [9.152, 0.997, 9.512], [7.979, 9.933, 16.987], [4.376, 4.826, 8.114], [2.065, 3.769, 11.742], [3.833, 7.435, 12.592], [2.93, 2.925, 17.329], [0.296, 4.614, 9.38], [0.984, 4.418, 7.871], [10.298, 1.836, 14.209], [5.791, 9.703, 13.012], [9.368, 2.627, 7.364], [9.219, 7.224, 12.333], [7.318, 6.586, 5.209], [1.026, 5.926, 5.613], [5.529, 4.662, 5.754], [0.904, 9.965, 18.72], [3.779, 6.334, 21.07], [6.266, 1.088, 22.83], [3.779, 9.834, 21.072], [6.744, 2.691, 18.739], [6.309, 6.335, 20.873], [1.062, 6.33, 20.894], [5.155, 4.548, 19.218], [6.266, 4.586, 22.827], [3.467, 1.08, 22.89], [7.58, 1.006, 19.247], [8.706, 8.082, 22.893], [1.021, 4.581, 22.85], [6.266, 8.091, 22.823], [9.036, 2.827, 21.078], [10.423, 1.113, 19.216], [6.829, 9.797, 18.638], [1.829, 9.425, 15.401], [7.684, 7.968, 18.783], [10.35, 4.459, 19.185], [5.065, 8.04, 19.238], [6.308, 9.841, 20.869], [2.318, 6.331, 22.473], [0.097, 9.557, 16.584], [1.074, 6.187, 18.78], [9.17, 4.175, 17.31], [10.154, 1.079, 21.373], [3.805, 0.966, 17.426], [7.559, 9.832, 22.458], [2.375, 0.953, 18.859], [1.063, 9.832, 20.892], [2.376, 4.572, 19.111], [0.213, 4.347, 14.736], [2.318, 2.83, 22.473], [0.404, 2.985, 16.987], [10.151, 4.579, 21.376], [2.77, 6.57, 17.649], [7.559, 6.332, 22.46], [2.318, 9.832, 22.474], [9.036, 9.83, 21.076], [0.06, 5.944, 17.106], [5.051, 1.485, 18.925], [6.311, 2.83, 20.87], [1.335, 2.771, 18.784], [2.345, 0.871, 15.742], [8.348, 5.366, 15.753], [7.559, 2.828, 22.459], [3.466, 8.081, 22.889], [4.897, 4.584, 21.354], [3.864, 4.742, 17.743], [6.591, 6.374, 18.854], [1.063, 2.826, 20.891], [3.782, 2.833, 21.074], [5.112, 3.789, 14.428], [1.611, 2.793, 15.26], [0.313, 8.075, 19.204], [4.896, 8.085, 21.352], [4.899, 1.084, 21.353], [8.777, 7.788, 15.605], [1.022, 8.083, 22.85], [8.705, 4.578, 22.891], [5.302, 6.342, 17.238], [10.152, 8.082, 21.375], [7.728, 4.733, 18.678], [2.544, 9.377, 17.474], [3.739, 8.48, 15.337], [1.023, 1.083, 22.85], [8.709, 1.078, 22.892], [5.949, 2.264, 13.462], [9.036, 6.331, 21.081], [3.465, 4.583, 22.888], [6.289, 6.805, 14.788], [5.124, 2.261, 16.098], [10.394, 3.303, 13.418], [5.106, 8.015, 13.932], [2.421, 5.325, 12.075], [6.347, 2.234, 11.893], [5.438, 3.623, 16.59], [7.616, 6.716, 15.469], [0.952, 9.999, 13.695], [8.968, 10.115, 14.49], [7.485, 9.936, 10.812], [5.215, 0.804, 13.149], [8.001, 2.666, 17.206], [0.768, 7.885, 12.352], [0.976, 7.535, 14.51], [3.248, 3.932, 14.939], [4.153, 8.071, 17.414], [5.189, 9.847, 17.308], [3.431, 2.938, 11.415], [4.912, 5.04, 12.845], [10.186, 6.208, 15.191]]}, "structure_after_r2SCAN": {"cell_angstrom": [10.5, 10.5, 28.0], "elements": "Si Si Si O O Si O Si O O O O O Si O Si O Si O O O Si O O Si O O O O O Si Si Si O Si Si O Si O O O O Si O Si O O O O O Si Si O O O Si Si O O O Si O O Si O O O O O O O O Hf O O O Hf O O O O O O O O O O O Hf Hf O O O O Hf O Hf Hf Hf Hf Hf O O O O Hf O Hf O Hf Hf O O O O Hf O O Hf O Hf Hf Hf O O Hf Hf O Hf Hf O O O O Hf O O O O O O O O O O Be Sn O Be O Be O O O Be O Sn O O Sn O O O Sn", "tags": "10000010011110101010001000001111110011000001101000111111111011110110100012221221221222211111122111212121121212221121112221122111221221211122122111111111111111111111", "positions_angstrom": [[3.857, 5.86, 11.868], [4.351, 6.326, 8.69], [2.448, 8.462, 7.841], [2.838, 4.144, 6.001], [7.627, 9.33, 5.143], [5.653, 1.527, 7.591], [5.372, 1.139, 11.454], [7.677, 0.293, 5.838], [6.146, 0.677, 6.271], [1.523, 2.929, 12.961], [6.618, 7.628, 11.796], [4.109, 6.088, 10.279], [4.942, 9.116, 10.367], [7.079, 5.138, 5.944], [5.139, 0.742, 8.86], [1.261, 4.443, 6.251], [1.202, 3.658, 10.302], [0.442, 7.311, 6.192], [3.051, 0.423, 10.537], [1.574, 8.473, 6.458], [0.241, 3.421, 5.45], [9.214, 2.897, 5.766], [7.52, 5.119, 11.545], [8.537, 1.519, 5.107], [8.112, 7.9, 5.774], [5.745, 7.101, 8.532], [7.882, 7.853, 7.394], [10.353, 6.924, 7.643], [9.242, 4.112, 9.659], [9.694, 0.086, 11.819], [0.066, 7.568, 9.134], [9.033, 10.176, 10.412], [7.923, 6.66, 11.413], [0.309, 6.148, 9.917], [7.291, 6.694, 8.384], [4.309, 4.074, 6.68], [3.684, 1.006, 13.2], [6.2, 9.177, 11.379], [3.362, 9.729, 8.189], [4.557, 2.524, 6.992], [8.149, 4.062, 5.382], [8.451, 0.153, 7.256], [8.473, 1.536, 8.124], [9.68, 8.79, 9.804], [4.109, 10.232, 9.518], [7.405, 5.312, 7.535], [1.484, 8.345, 9.12], [3.285, 7.091, 7.756], [7.002, 2.208, 8.194], [9.685, 7.836, 5.339], [3.747, 1.4, 11.636], [8.523, 3.858, 11.141], [8.084, 6.812, 9.774], [9.645, 3.848, 12.255], [7.576, 2.591, 11.097], [10.026, 0.19, 13.396], [8.859, 9.124, 15.67], [9.175, 0.974, 9.472], [7.72, 9.578, 16.647], [4.376, 4.826, 8.114], [2.051, 3.694, 11.657], [3.77, 7.366, 12.478], [2.716, 2.518, 17.078], [0.276, 4.574, 9.355], [0.984, 4.418, 7.871], [10.296, 1.646, 14.007], [5.751, 9.668, 12.953], [9.368, 2.627, 7.364], [9.2, 7.039, 12.339], [7.318, 6.586, 5.209], [1.026, 5.926, 5.613], [5.529, 4.662, 5.754], [0.674, 9.619, 18.441], [3.532, 5.978, 20.741], [6.019, 0.732, 22.5], [3.532, 9.478, 20.742], [6.547, 2.363, 18.381], [6.062, 5.978, 20.543], [0.814, 5.974, 20.564], [4.908, 4.234, 18.894], [6.018, 4.23, 22.497], [3.22, 0.724, 22.56], [7.372, 0.664, 18.883], [8.459, 7.726, 22.563], [0.774, 4.225, 22.52], [6.019, 7.735, 22.493], [8.788, 2.471, 20.748], [10.186, 0.762, 18.899], [6.608, 9.449, 18.331], [1.658, 9.085, 15.22], [7.423, 7.598, 18.45], [10.109, 4.103, 18.838], [4.818, 7.649, 18.925], [6.061, 9.485, 20.539], [2.071, 5.975, 22.143], [-0.107, 9.259, 16.343], [0.818, 5.853, 18.452], [9.006, 3.835, 16.927], [9.906, 0.723, 21.043], [3.593, 0.572, 17.195], [7.312, 9.476, 22.128], [2.151, 0.597, 18.608], [0.816, 9.476, 20.562], [2.122, 4.235, 18.75], [0.13, 4.078, 14.664], [2.07, 2.474, 22.143], [0.23, 2.606, 16.702], [9.903, 4.223, 21.046], [2.514, 6.253, 17.337], [7.312, 5.976, 22.13], [2.071, 9.475, 22.144], [8.788, 9.474, 20.746], [-0.237, 5.706, 16.804], [4.847, 1.102, 18.655], [6.063, 2.474, 20.54], [1.114, 2.41, 18.502], [2.185, 0.539, 15.515], [8.146, 5.072, 15.356], [7.311, 2.472, 22.129], [3.219, 7.725, 22.56], [4.65, 4.228, 21.024], [3.597, 4.396, 17.38], [6.343, 5.986, 18.526], [0.816, 2.47, 20.561], [3.534, 2.477, 20.744], [5.097, 3.718, 14.419], [1.612, 2.531, 15.143], [0.061, 7.73, 18.9], [4.649, 7.729, 21.022], [4.651, 0.728, 21.023], [8.65, 7.53, 15.254], [0.775, 7.727, 22.52], [8.458, 4.222, 22.561], [5.051, 5.951, 16.889], [9.904, 7.726, 21.045], [7.51, 4.386, 18.289], [2.351, 9.032, 17.253], [3.573, 8.226, 15.107], [0.775, 0.727, 22.52], [8.461, 0.722, 22.562], [6.036, 2.27, 13.44], [8.789, 5.975, 20.751], [3.218, 4.227, 22.558], [6.133, 6.629, 14.618], [4.911, 1.915, 15.842], [10.408, 3.144, 13.322], [5.053, 7.946, 13.799], [2.342, 5.261, 12.002], [6.427, 2.199, 11.897], [5.315, 3.149, 16.544], [7.495, 6.472, 15.18], [0.856, 9.739, 13.512], [8.865, 9.945, 14.262], [7.466, 9.871, 10.716], [5.258, 0.827, 13.14], [7.852, 2.324, 16.855], [0.77, 7.687, 12.219], [0.908, 7.234, 14.325], [3.232, 3.921, 15.073], [3.932, 7.693, 17.127], [4.979, 9.47, 17.018], [3.446, 2.94, 11.281], [4.805, 4.92, 12.805], [10.008, 5.94, 14.855]]}, "run_times": ["melt and quench of 2 cells with the learned potential PET-MAD, 64 runs (164 atoms): 2,167 to 7,486 s each on 4 vCPUs (AMD EPYC, Intel Xeon).", "r²SCAN relaxation, 128 runs (164 atoms): 135 to 988 s each on 16 vCPUs (AMD EPYC, Intel Xeon).", "HSE06 single point, 4 runs (164 atoms): 730 to 1,393 s each on 16 vCPUs (AMD EPYC, Intel Xeon)."]}